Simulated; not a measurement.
{"formula": "La4S3", "space_group": "R-3m", "property": "optical response and colour of a metal", "method": {"name": "r²SCAN+rVV10", "program": "dft", "known_error": "In our tests on 21 metals, its reflectance near 633 nm missed the measured one by 4 percentage points in the median, but by 19 to 28 in copper, TiN and AuAl₂, and in an earlier test by 38 in VN."}, "notes": ["The spectrum is that of independent particles, without local fields or spin–orbit coupling. The free electrons' damping isn't calculated, but taken as 0.1 eV. The transitions between bands are smeared by 0.1 eV, and their lifetimes, which would smooth peaks and dips, are left out.", "A reflectance is a flat surface's at normal incidence, and the colour is that of its mirror reflection in daylight. They and ε are means over polarisations. The film is free-standing and has that mean ε, and the sunlight is AM1.5G. The sphere is far smaller than the wavelength, and a value for a range is a mean over photon energy. The dip is the lowest clear local minimum from 390 to 750 nm, and its place is only rough.", "These are the figures of the magnetic order that is given, and can change much with that order. The plasma energy and colour can be far off if the moments are false. Local fields would change ε most for light polarised perpendicular to its layers. r²SCAN+rVV10 misplaces the f levels of La, so the transitions from or to them are unreliable.", "The lowest plasmon is taken as the first energy at which ε₁ rises through zero with an ε₂ under 2, or under 5 if that zero is sharp. The strongest peak of energy loss can lie far higher. Over 8 eV ε₁ often grazes zero, so the plasmon can be many eV wide, and another zero could have counted. Its energy hasn't been tested against measurement."], "caution": "The crystal's structure or ground state is in some doubt; see the notes after the results.", "values": {"unscreened_plasma_energy_of_free_electrons_eV": 2.5, "least_unscreened_plasma_energy_over_polarisations_eV": 0.86, "polarisation_of_plasmon_and_onset": "across c", "lowest_plasmon_eV": 11.63, "interband_onset_eV": null, "reflectance_percent": {"450 nm": 25, "550 nm": 33, "633 nm": 51, "650 nm": 55}, "permittivity_at_633_nm": {"ε1": -3.2, "ε2": 4.4}, "dip_in_reflectance": {"wavelength_nm": 490, "reflectance_percent": 22}, "interband_ε2": {"0.5 eV": 65, "0.75 eV": 45, "1 eV": 30, "1.25 eV": 18, "1.5 eV": 8.0, "2 eV": 4.3, "3 eV": 4.8, "5 eV": 4.5}, "plasmonic_quality_−ε1/ε2_at_633_nm": 0.73, "colour_CIELAB": {"L*": 66, "a*": 16, "b*": 16, "C*": 23}, "sunlight_absorbed_by_an_opaque_piece_percent": 45, "daylight_through_a_10_nm_film_percent": 67, "width_of_hyperbolic_range_eV": 0.0, "absorption_of_a_small_sphere_in_water_um2_per_um3": {"400 to 700 nm": 37, "700 to 1350 nm": 9.2}, "mean_interband_ε2_from_800_to_2500_nm": 31}, "structure": {"cell": {"a": 4.116, "c": 40.721}, "sites": [["La", "6c", 0, 0, 0.1249], ["La", "6c", 0, 0, 0.376], ["S", "3a", 0, 0, 0], ["S", "6c", 0, 0, 0.2495]], "relaxed_in": "r²SCAN+rVV10", "starting_structure": "a calculated one from the Alexandria database"}, "ground_state": {"method": "r²SCAN+rVV10", "program": "dft", "energy_above_hull_meV_per_atom": 68, "magnetic_order": "antiferromagnetic"}, "notes_on_the_results": {"notes": ["The free electrons' plasma energy is 2.50 eV (3.0 across c and 0.9 along c). The plasmon is given for light polarised across c, where the crystal conducts best. That polarisation's ε₁ first rises through zero at 2.34 eV, but with an ε₂ of 3.1 that is too damped to count as a plasmon. With such a loss a zero counts only if its width is under a fifth of its energy, and this one's width is 0.65 eV. The lowest zero that is sharp, or has little loss, is the plasmon at 11.63 eV.", "Up to 8 eV, the mean ε₂ of the transitions between bands has local peaks of 5.1 at 2.9 eV and 7.9 at 5.9 eV. For light polarised across c, the ε₂ of the transitions between bands is already over 1 at 0.3 eV, the lowest energy that is looked at, so no onset is given. A clear window, in which it stays under 1 just above the plasmon, is looked for only where the plasmon lies under 5 eV.", "Between 0.5 and 5 eV, a small sphere of it in water absorbs with its most prominent peak at 2.13 eV, where its cross-section for each volume is 50 μm² per μm³ and ε is −2.0 + 3.7i. The sphere's plasmon needs ε₁ near −3.5 and a small ε₂.", "From 0.3 eV, the lowest energy that is looked at, to 0.84 eV, ε₁ is negative for one polarisation and positive for another, and that is the widest of several such stretches. But to count as hyperbolic it has to be larger in size than ε₂ in both, and no such range is 0.05 eV wide. Within that stretch it comes nearest at 0.52 eV, where ε is −42 + 72i across c and 35 + 59i along c.", "The remaining notes are on the crystal's structure and ground state.", "Only some starts reach its moments, and DFT often gives such a metal moments that the real one lacks, so this one's may not be real."]}, "run_times": {"this_property": ["r²SCAN+rVV10 single point with independent-particle optics (7 atoms, 432 k-points, 135 bands, k·p interpolation between the k-points, spin-polarised): 54 s on 16 vCPUs (AMD EPYC)."]}}